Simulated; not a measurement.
{"formula": "Ba7Fe(BO3)6", "space_group": "P-1", "property": "surface energy and band edges", "of": {"face": "(0 0 1)", "terminations": ["O (out of BO), with BaO (out of BaO2) at 0.36 Å, B (out of BO) at 0.82 Å and Ba at 1.67 Å beneath it as cut", "O (out of BO), with O (out of BaO2) at 0.35 Å, B (out of BO) at 0.82 Å and Ba at 1.68 Å beneath it as cut"]}, "method": {"name": "r²SCAN on a slab", "program": "dft"}, "notes": ["The cut isn't flat, but goes round some atoms.", "The cut breaks 20.7 Ba–O (2.61 to 3.08 Å) bonds per nm², for the two new faces together.", "The slab's two sides differ, so its energy and stress are their means, and any pair of numbers is in the order of the terminations.", "The slab is bare and stoichiometric. A learned potential (PET-OMat) chose its cut.", "The remaining notes are on the crystal's structure and ground state.", "r²SCAN can choose the wrong magnetic order, or give one to a crystal that really has none."], "caution": "Some of these results are doubtful; see the notes after them.", "values": {"mean_surface_energy_J_per_m2": null, "ionisation_energy_eV": null, "electron_affinity_eV": null}, "structure": {"cell": {"a": 8.081, "b": 8.091, "c": 8.336, "alpha": 106.02, "beta": 105.34, "gamma": 105.82}, "sites": [["Ba", "1a", 0, 0, 0], ["Ba", "2i", 0.1712, 0.6586, 0.2648], ["Ba", "2i", 0.2665, 0.1691, 0.6628], ["Ba", "2i", 0.342, 0.7243, 0.8264], ["Fe", "1h", 0.5, 0.5, 0.5], ["B", "2i", 0.0666, 0.3116, 0.3855], ["B", "2i", 0.3127, 0.3858, 0.0583], ["B", "2i", 0.3782, 0.069, 0.3156], ["O", "2i", 0.0021, 0.3067, 0.2157], ["O", "2i", 0.0409, 0.7725, 0.5367], ["O", "2i", 0.2031, 0.0067, 0.3127], ["O", "2i", 0.2081, 0.4492, 0.9488], ["O", "2i", 0.2549, 0.4226, 0.4972], ["O", "2i", 0.3107, 0.2087, 0.9951], ["O", "2i", 0.4279, 0.5038, 0.2347], ["O", "2i", 0.4525, 0.9604, 0.225], ["O", "2i", 0.4997, 0.2553, 0.4265]], "relaxed_in": "r²SCAN", "starting_structure": "a guess, made by putting other elements into another crystal's structure, and relaxing or resizing it with learned potentials", "slab": {"atoms": 96, "thickness_A": 22.4, "surface_cell": {"a": 8.08, "b": 8.09, "gamma": 74.2}}}, "ground_state": {"method": "r²SCAN", "program": "dft", "energy_above_hull_meV_per_atom": 15, "magnetic_order": "ferromagnetic", "kind_of_order_is_decided_in_this_method": false}, "notes_on_the_results": {"notes": ["As cut, the slab has an electric field inside, from a polar cut or from charge that passes between its sides, and it wasn't relaxed. Another termination of this face needn't have one. Such a field tilts a slab's levels, and makes its energy depend on its thickness. So its figures are unreliable, and none is given as a value.", "In r²SCAN+U (U = 2.5 eV on Fe) the crystal is a metal. Here it's relaxed and cut without the U, which our slabs keep only for closed shells, or for magnets with a clear gap. The slab's d or f electrons may still have settled in other orbitals than the crystal's, which isn't checked directly.", "The remaining notes are on the crystal's structure and ground state.", "The crystal's relaxation began in space group R-3 with 32 atoms in the primitive cell, and didn't keep that symmetry.", "The magnetic order is undecided, since the lowest states are too close to rank with confidence. The spins lie 8.1 Å or more apart and hardly couple, so they would be paramagnetic at all but the lowest temperatures.", "Without a U, the gap in r²SCAN of a compound with moments on an open d shell can be several times too narrow."], "on_the_method": {"known_error": "None applies, since it gives no value."}}, "run_times": {"this_property": ["The learned potential PET-OMat, first guess at the structure, which DFT may not use (32 atoms): 16 s on 4 vCPUs (AMD EPYC).", "The learned potential PET-OMat, screening and relaxations of candidate slabs, 6 runs: from 9 s (at most 96 atoms) to 14 min (at most 96 atoms, 12 faces) on 16 vCPUs, summing to 32 min.", "r²SCAN relaxation in a fixed cell, 10 runs (spin-polarised, cell with vacuum): from 2.5 min (64 atoms, 9 k-points, 10 steps) to 27 min (192 atoms, 12 k-points, 12 steps) on 16 vCPUs, summing to 1.7 h.", "r²SCAN single point, 21 runs (spin-polarised): from 30 s (64 atoms, 4 k-points, cell with vacuum) to 18 min (192 atoms, 24 k-points, cell with vacuum) on 16 vCPUs (AMD EPYC), summing to 1.9 h.", "r²SCAN single point with band energies, 6 runs (spin-polarised): from 14 s (32 atoms, 3×3×3 k-mesh, bands at 1 k-point) to 22 min (192 atoms, 24 k-points, bands at 14 k-points, cell with vacuum) on 16 vCPUs (AMD EPYC), summing to 56 min.", "HSE06 single point with band energies (32 atoms, 3×3×3 k-mesh, bands at 4 k-points, spin-polarised): 66 s on 32 vCPUs (AMD EPYC).", "HSE06 single point, 2 runs (128 atoms, 6 k-points, spin-polarised, cell with vacuum): 30 to 34 min each on 32 vCPUs (Intel Xeon).", "HSE06 single point, 2 runs (64 atoms, 4 k-points, spin-polarised, cell with vacuum): 2.8 to 3.4 min each on 16 vCPUs (AMD EPYC).", "Together these used 117 vCPU-hours.", "These runs were for 5 cuts of its faces together."]}}